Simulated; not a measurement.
{"series": "A molecule breaks one of a surface atom's bonds (the etchant: HF; the surface: β-Si₃N₄(0001) with 6.0 NH₂ and 6.0 NH per nm²; the site: 1; the bond: to CH₃; the atom's end groups: (CH₃); the atom's bonds to the solid: 3)", "what_changes": "the proton's relay", "about": "These values are gathered from the members' own records, and the series may have further members that aren't given here. A pair of members is compared in the methods that have both. The methods disagree on it if two put it in opposite orders, each by more than any stated margin, and it's otherwise too close to tell if one is within that margin. Signs are counted likewise. A percentage is null where the mean size is within the margin. Agreement between methods doesn't show that they're right.", "quantities": [{"quantity": "the barrier from the lowest earlier minimum on the surface to the saddle, in eV", "methods_and_checks": ["Plane-wave PAW DFT on slabs in VASP 6.6.1, with no zero-point terms. A learned potential proposed the structures, r²SCAN+rVV10 converged them, and any other method is a single point on those. Where 17 saddles from the same search were set against experiments, mostly for small molecules on silicon and metals, r²SCAN+rVV10's energy from the gas was off by 0.38 eV on average (70% of their mean size), and too low in 16. Against seven measured activation energies of eliminations from silanes, halodisilanes and germanes in the gas, r²SCAN+rVV10 with zero-point terms was off by 0.18 eV on average (8%), and missed our mark on the changes between like reactions (0.28 eV off, or about 100% of their mean size). On those molecules ωB97M-V (7%) and CCSD(T) (5%) met our marks. The highest step of one atom's removal didn't predict the measured activation energies of eight whole etches of Si and SiO₂, and missed our mark. Three of those, all by halogens or their atoms, had a stage for which no path to a stable product was found, and the other five were off by 0.8 eV on average (about 80%). These checks, and any counts of repeated searches, are from calculations in our DFT code, another code. The quickest 26 of 28 steps that were searched afresh in both codes had the same sort of outcome, though in one a search found only a part of the path. Their r²SCAN+rVV10 barriers and other energies differed by a mean 0.018 eV (under 2%), and by at most 0.05 eV but for two reaction energies (0.13 and 0.28 eV), whose searches probably found different products. The other 2 weren't compared. RPBE has no dispersion term, so can put a state that dispersion binds, as it does a large adsorbed molecule, far too high. The methods' agreement is therefore also counted without it. A value “on a cluster” is a hybrid's on the slab, corrected to the named method on a cluster that is cut from it, and so isn't independent of that hybrid's."], "members": [{"member": "H₂O", "note": "Its own record lists a doubt. In its adsorbed complex a proton is shared or has passed to a base.", "r²SCAN+rVV10": 2.06, "CCSD(T) on a cluster": 2.42, "HSE06-D3(BJ)": 2.18, "rev-vdW-DF2": 2.0, "RPBE": 2.12, "ωB97M-V on a cluster": 2.28}, {"member": "none", "note": "Its own record lists a doubt.", "r²SCAN+rVV10": 2.09, "CCSD(T) on a cluster": 2.49, "HSE06-D3(BJ)": 2.23, "rev-vdW-DF2": 2.0, "RPBE": 2.19, "ωB97M-V on a cluster": 2.31}], "agreement": {"margin": 0.03, "all methods but CCSD(T) on a cluster and RPBE and ωB97M-V on a cluster": {"on_each_member's_sign": {"agree": 2, "disagree": 0}, "on_each_pair's_order": {"agree": 0, "disagree": 0, "too_close_to_tell": 1}}, "all methods": {"on_each_member's_sign": {"agree": 2, "disagree": 0}, "on_each_pair's_order": {"agree": 0, "disagree": 0, "too_close_to_tell": 1}}, "HSE06-D3(BJ) against r²SCAN+rVV10": {"on_each_member's_sign": {"agree": 2, "disagree": 0}, "on_each_pair's_order": {"agree": 0, "disagree": 0, "too_close_to_tell": 1}, "mean_difference": 0.13, "mean_absolute_difference_as_percent_of_the_mean_size": 6.3, "mean_absolute_difference_in_changes_between_members_as_percent_of_their_mean_size": null}, "rev-vdW-DF2 against r²SCAN+rVV10": {"on_each_member's_sign": {"agree": 2, "disagree": 0}, "on_each_pair's_order": {"agree": 0, "disagree": 0, "too_close_to_tell": 1}, "mean_difference": -0.075, "mean_absolute_difference_as_percent_of_the_mean_size": 3.6, "mean_absolute_difference_in_changes_between_members_as_percent_of_their_mean_size": null}, "CCSD(T) on a cluster against r²SCAN+rVV10": {"on_each_member's_sign": {"agree": 2, "disagree": 0}, "on_each_pair's_order": {"agree": 0, "disagree": 0, "too_close_to_tell": 1}, "mean_difference": 0.38, "mean_absolute_difference_as_percent_of_the_mean_size": 18.3, "mean_absolute_difference_in_changes_between_members_as_percent_of_their_mean_size": null}, "RPBE against r²SCAN+rVV10": {"on_each_member's_sign": {"agree": 2, "disagree": 0}, "on_each_pair's_order": {"agree": 0, "disagree": 0, "too_close_to_tell": 1}, "mean_difference": 0.08, "mean_absolute_difference_as_percent_of_the_mean_size": 3.9, "mean_absolute_difference_in_changes_between_members_as_percent_of_their_mean_size": null}, "ωB97M-V on a cluster against r²SCAN+rVV10": {"on_each_member's_sign": {"agree": 2, "disagree": 0}, "on_each_pair's_order": {"agree": 0, "disagree": 0, "too_close_to_tell": 1}, "mean_difference": 0.22, "mean_absolute_difference_as_percent_of_the_mean_size": 10.6, "mean_absolute_difference_in_changes_between_members_as_percent_of_their_mean_size": null}}}, {"quantity": "the largest rise on the whole way from the reactants to the products, any desorption included, in eV", "methods_and_checks": ["Plane-wave PAW DFT on slabs in VASP 6.6.1, with no zero-point terms. A learned potential proposed the structures, r²SCAN+rVV10 converged them, and any other method is a single point on those. Where 17 saddles from the same search were set against experiments, mostly for small molecules on silicon and metals, r²SCAN+rVV10's energy from the gas was off by 0.38 eV on average (70% of their mean size), and too low in 16. Against seven measured activation energies of eliminations from silanes, halodisilanes and germanes in the gas, r²SCAN+rVV10 with zero-point terms was off by 0.18 eV on average (8%), and missed our mark on the changes between like reactions (0.28 eV off, or about 100% of their mean size). On those molecules ωB97M-V (7%) and CCSD(T) (5%) met our marks. The highest step of one atom's removal didn't predict the measured activation energies of eight whole etches of Si and SiO₂, and missed our mark. Three of those, all by halogens or their atoms, had a stage for which no path to a stable product was found, and the other five were off by 0.8 eV on average (about 80%). These checks, and any counts of repeated searches, are from calculations in our DFT code, another code. The quickest 26 of 28 steps that were searched afresh in both codes had the same sort of outcome, though in one a search found only a part of the path. Their r²SCAN+rVV10 barriers and other energies differed by a mean 0.018 eV (under 2%), and by at most 0.05 eV but for two reaction energies (0.13 and 0.28 eV), whose searches probably found different products. The other 2 weren't compared. RPBE has no dispersion term, so can put a state that dispersion binds, as it does a large adsorbed molecule, far too high. The methods' agreement is therefore also counted without it. A value “on a cluster” is a hybrid's on the slab, corrected to the named method on a cluster that is cut from it, and so isn't independent of that hybrid's."], "members": [{"member": "H₂O", "note": "Its own record lists a doubt. In its adsorbed complex a proton is shared or has passed to a base.", "r²SCAN+rVV10": 2.06, "CCSD(T) on a cluster": 2.42, "HSE06-D3(BJ)": 2.18, "rev-vdW-DF2": 2.0, "RPBE": 2.12, "ωB97M-V on a cluster": 2.28}, {"member": "none", "note": "Its own record lists a doubt.", "r²SCAN+rVV10": 2.09, "CCSD(T) on a cluster": 2.49, "HSE06-D3(BJ)": 2.23, "rev-vdW-DF2": 2.0, "RPBE": 2.19, "ωB97M-V on a cluster": 2.31}], "agreement": {"margin": 0.03, "all methods but CCSD(T) on a cluster and RPBE and ωB97M-V on a cluster": {"on_each_member's_sign": {"agree": 2, "disagree": 0}, "on_each_pair's_order": {"agree": 0, "disagree": 0, "too_close_to_tell": 1}}, "all methods": {"on_each_member's_sign": {"agree": 2, "disagree": 0}, "on_each_pair's_order": {"agree": 0, "disagree": 0, "too_close_to_tell": 1}}, "HSE06-D3(BJ) against r²SCAN+rVV10": {"on_each_member's_sign": {"agree": 2, "disagree": 0}, "on_each_pair's_order": {"agree": 0, "disagree": 0, "too_close_to_tell": 1}, "mean_difference": 0.13, "mean_absolute_difference_as_percent_of_the_mean_size": 6.3, "mean_absolute_difference_in_changes_between_members_as_percent_of_their_mean_size": null}, "rev-vdW-DF2 against r²SCAN+rVV10": {"on_each_member's_sign": {"agree": 2, "disagree": 0}, "on_each_pair's_order": {"agree": 0, "disagree": 0, "too_close_to_tell": 1}, "mean_difference": -0.075, "mean_absolute_difference_as_percent_of_the_mean_size": 3.6, "mean_absolute_difference_in_changes_between_members_as_percent_of_their_mean_size": null}, "CCSD(T) on a cluster against r²SCAN+rVV10": {"on_each_member's_sign": {"agree": 2, "disagree": 0}, "on_each_pair's_order": {"agree": 0, "disagree": 0, "too_close_to_tell": 1}, "mean_difference": 0.38, "mean_absolute_difference_as_percent_of_the_mean_size": 18.3, "mean_absolute_difference_in_changes_between_members_as_percent_of_their_mean_size": null}, "RPBE against r²SCAN+rVV10": {"on_each_member's_sign": {"agree": 2, "disagree": 0}, "on_each_pair's_order": {"agree": 0, "disagree": 0, "too_close_to_tell": 1}, "mean_difference": 0.08, "mean_absolute_difference_as_percent_of_the_mean_size": 3.9, "mean_absolute_difference_in_changes_between_members_as_percent_of_their_mean_size": null}, "ωB97M-V on a cluster against r²SCAN+rVV10": {"on_each_member's_sign": {"agree": 2, "disagree": 0}, "on_each_pair's_order": {"agree": 0, "disagree": 0, "too_close_to_tell": 1}, "mean_difference": 0.22, "mean_absolute_difference_as_percent_of_the_mean_size": 10.6, "mean_absolute_difference_in_changes_between_members_as_percent_of_their_mean_size": null}}}, {"quantity": "the saddle's energy from the gas, in eV", "methods_and_checks": ["Plane-wave PAW DFT on slabs in VASP 6.6.1, with no zero-point terms. A learned potential proposed the structures, r²SCAN+rVV10 converged them, and any other method is a single point on those. Where 17 saddles from the same search were set against experiments, mostly for small molecules on silicon and metals, r²SCAN+rVV10's energy from the gas was off by 0.38 eV on average (70% of their mean size), and too low in 16. Against seven measured activation energies of eliminations from silanes, halodisilanes and germanes in the gas, r²SCAN+rVV10 with zero-point terms was off by 0.18 eV on average (8%), and missed our mark on the changes between like reactions (0.28 eV off, or about 100% of their mean size). On those molecules ωB97M-V (7%) and CCSD(T) (5%) met our marks. The highest step of one atom's removal didn't predict the measured activation energies of eight whole etches of Si and SiO₂, and missed our mark. Three of those, all by halogens or their atoms, had a stage for which no path to a stable product was found, and the other five were off by 0.8 eV on average (about 80%). These checks, and any counts of repeated searches, are from calculations in our DFT code, another code. The quickest 26 of 28 steps that were searched afresh in both codes had the same sort of outcome, though in one a search found only a part of the path. Their r²SCAN+rVV10 barriers and other energies differed by a mean 0.018 eV (under 2%), and by at most 0.05 eV but for two reaction energies (0.13 and 0.28 eV), whose searches probably found different products. The other 2 weren't compared. RPBE has no dispersion term, so can put a state that dispersion binds, as it does a large adsorbed molecule, far too high. The methods' agreement is therefore also counted without it. A value “on a cluster” is a hybrid's on the slab, corrected to the named method on a cluster that is cut from it, and so isn't independent of that hybrid's."], "members": [{"member": "H₂O", "note": "Its own record lists a doubt. In its adsorbed complex a proton is shared or has passed to a base.", "r²SCAN+rVV10": 0.61, "CCSD(T) on a cluster": 1.31, "HSE06-D3(BJ)": 0.9, "rev-vdW-DF2": 0.67, "RPBE": 1.48, "ωB97M-V on a cluster": 1.08}, {"member": "none", "note": "Its own record lists a doubt.", "r²SCAN+rVV10": 1.29, "CCSD(T) on a cluster": 1.78, "HSE06-D3(BJ)": 1.51, "rev-vdW-DF2": 1.26, "RPBE": 1.7, "ωB97M-V on a cluster": 1.58}], "agreement": {"margin": 0.03, "all methods but CCSD(T) on a cluster and RPBE and ωB97M-V on a cluster": {"on_each_member's_sign": {"agree": 2, "disagree": 0}, "on_each_pair's_order": {"agree": 1, "disagree": 0}}, "all methods": {"on_each_member's_sign": {"agree": 2, "disagree": 0}, "on_each_pair's_order": {"agree": 1, "disagree": 0}}, "HSE06-D3(BJ) against r²SCAN+rVV10": {"on_each_member's_sign": {"agree": 2, "disagree": 0}, "on_each_pair's_order": {"agree": 1, "disagree": 0}, "mean_difference": 0.255, "mean_absolute_difference_as_percent_of_the_mean_size": 26.8, "mean_absolute_difference_in_changes_between_members_as_percent_of_their_mean_size": 10.3}, "rev-vdW-DF2 against r²SCAN+rVV10": {"on_each_member's_sign": {"agree": 2, "disagree": 0}, "on_each_pair's_order": {"agree": 1, "disagree": 0}, "mean_difference": 0.015, "mean_absolute_difference_as_percent_of_the_mean_size": 4.7, "mean_absolute_difference_in_changes_between_members_as_percent_of_their_mean_size": 13.2}, "CCSD(T) on a cluster against r²SCAN+rVV10": {"on_each_member's_sign": {"agree": 2, "disagree": 0}, "on_each_pair's_order": {"agree": 1, "disagree": 0}, "mean_difference": 0.595, "mean_absolute_difference_as_percent_of_the_mean_size": 62.6, "mean_absolute_difference_in_changes_between_members_as_percent_of_their_mean_size": 30.9}, "RPBE against r²SCAN+rVV10": {"on_each_member's_sign": {"agree": 2, "disagree": 0}, "on_each_pair's_order": {"agree": 1, "disagree": 0}, "mean_difference": 0.64, "mean_absolute_difference_as_percent_of_the_mean_size": 67.4, "mean_absolute_difference_in_changes_between_members_as_percent_of_their_mean_size": 67.6}, "ωB97M-V on a cluster against r²SCAN+rVV10": {"on_each_member's_sign": {"agree": 2, "disagree": 0}, "on_each_pair's_order": {"agree": 1, "disagree": 0}, "mean_difference": 0.38, "mean_absolute_difference_as_percent_of_the_mean_size": 40.0, "mean_absolute_difference_in_changes_between_members_as_percent_of_their_mean_size": 26.5}}}, {"quantity": "the adsorption energy, in eV", "methods_and_checks": ["Plane-wave PAW DFT on slabs in VASP 6.6.1, with no zero-point terms. A learned potential proposed the structures, r²SCAN+rVV10 converged them, and any other method is a single point on those. Where 17 saddles from the same search were set against experiments, mostly for small molecules on silicon and metals, r²SCAN+rVV10's energy from the gas was off by 0.38 eV on average (70% of their mean size), and too low in 16. Against seven measured activation energies of eliminations from silanes, halodisilanes and germanes in the gas, r²SCAN+rVV10 with zero-point terms was off by 0.18 eV on average (8%), and missed our mark on the changes between like reactions (0.28 eV off, or about 100% of their mean size). On those molecules ωB97M-V (7%) and CCSD(T) (5%) met our marks. The highest step of one atom's removal didn't predict the measured activation energies of eight whole etches of Si and SiO₂, and missed our mark. Three of those, all by halogens or their atoms, had a stage for which no path to a stable product was found, and the other five were off by 0.8 eV on average (about 80%). These checks, and any counts of repeated searches, are from calculations in our DFT code, another code. The quickest 26 of 28 steps that were searched afresh in both codes had the same sort of outcome, though in one a search found only a part of the path. Their r²SCAN+rVV10 barriers and other energies differed by a mean 0.018 eV (under 2%), and by at most 0.05 eV but for two reaction energies (0.13 and 0.28 eV), whose searches probably found different products. The other 2 weren't compared. RPBE has no dispersion term, so can put a state that dispersion binds, as it does a large adsorbed molecule, far too high. The methods' agreement is therefore also counted without it. A value “on a cluster” is a hybrid's on the slab, corrected to the named method on a cluster that is cut from it, and so isn't independent of that hybrid's."], "members": [{"member": "H₂O", "note": "Its own record lists a doubt. In its adsorbed complex a proton is shared or has passed to a base.", "r²SCAN+rVV10": -1.45, "CCSD(T) on a cluster": -1.1, "HSE06-D3(BJ)": -1.28, "rev-vdW-DF2": -1.34, "RPBE": -0.64, "ωB97M-V on a cluster": -1.2}, {"member": "none", "note": "Its own record lists a doubt.", "r²SCAN+rVV10": -0.8, "CCSD(T) on a cluster": -0.71, "HSE06-D3(BJ)": -0.72, "rev-vdW-DF2": -0.74, "RPBE": -0.5, "ωB97M-V on a cluster": -0.73}], "agreement": {"margin": 0.03, "all methods but CCSD(T) on a cluster and RPBE and ωB97M-V on a cluster": {"on_each_member's_sign": {"agree": 2, "disagree": 0}, "on_each_pair's_order": {"agree": 1, "disagree": 0}}, "all methods": {"on_each_member's_sign": {"agree": 2, "disagree": 0}, "on_each_pair's_order": {"agree": 1, "disagree": 0}}, "HSE06-D3(BJ) against r²SCAN+rVV10": {"on_each_member's_sign": {"agree": 2, "disagree": 0}, "on_each_pair's_order": {"agree": 1, "disagree": 0}, "mean_difference": 0.125, "mean_absolute_difference_as_percent_of_the_mean_size": 11.1, "mean_absolute_difference_in_changes_between_members_as_percent_of_their_mean_size": 13.8}, "rev-vdW-DF2 against r²SCAN+rVV10": {"on_each_member's_sign": {"agree": 2, "disagree": 0}, "on_each_pair's_order": {"agree": 1, "disagree": 0}, "mean_difference": 0.085, "mean_absolute_difference_as_percent_of_the_mean_size": 7.6, "mean_absolute_difference_in_changes_between_members_as_percent_of_their_mean_size": 7.7}, "CCSD(T) on a cluster against r²SCAN+rVV10": {"on_each_member's_sign": {"agree": 2, "disagree": 0}, "on_each_pair's_order": {"agree": 1, "disagree": 0}, "mean_difference": 0.22, "mean_absolute_difference_as_percent_of_the_mean_size": 19.6, "mean_absolute_difference_in_changes_between_members_as_percent_of_their_mean_size": 40.0}, "RPBE against r²SCAN+rVV10": {"on_each_member's_sign": {"agree": 2, "disagree": 0}, "on_each_pair's_order": {"agree": 1, "disagree": 0}, "mean_difference": 0.555, "mean_absolute_difference_as_percent_of_the_mean_size": 49.3, "mean_absolute_difference_in_changes_between_members_as_percent_of_their_mean_size": 78.5}, "ωB97M-V on a cluster against r²SCAN+rVV10": {"on_each_member's_sign": {"agree": 2, "disagree": 0}, "on_each_pair's_order": {"agree": 1, "disagree": 0}, "mean_difference": 0.16, "mean_absolute_difference_as_percent_of_the_mean_size": 14.2, "mean_absolute_difference_in_changes_between_members_as_percent_of_their_mean_size": 27.7}}}, {"quantity": "the reaction energy, in eV", "methods_and_checks": ["Plane-wave PAW DFT on slabs in VASP 6.6.1, with no zero-point terms. A learned potential proposed the structures, r²SCAN+rVV10 converged them, and any other method is a single point on those. Where 17 saddles from the same search were set against experiments, mostly for small molecules on silicon and metals, r²SCAN+rVV10's energy from the gas was off by 0.38 eV on average (70% of their mean size), and too low in 16. Against seven measured activation energies of eliminations from silanes, halodisilanes and germanes in the gas, r²SCAN+rVV10 with zero-point terms was off by 0.18 eV on average (8%), and missed our mark on the changes between like reactions (0.28 eV off, or about 100% of their mean size). On those molecules ωB97M-V (7%) and CCSD(T) (5%) met our marks. The highest step of one atom's removal didn't predict the measured activation energies of eight whole etches of Si and SiO₂, and missed our mark. Three of those, all by halogens or their atoms, had a stage for which no path to a stable product was found, and the other five were off by 0.8 eV on average (about 80%). These checks, and any counts of repeated searches, are from calculations in our DFT code, another code. The quickest 26 of 28 steps that were searched afresh in both codes had the same sort of outcome, though in one a search found only a part of the path. Their r²SCAN+rVV10 barriers and other energies differed by a mean 0.018 eV (under 2%), and by at most 0.05 eV but for two reaction energies (0.13 and 0.28 eV), whose searches probably found different products. The other 2 weren't compared. RPBE has no dispersion term, so can put a state that dispersion binds, as it does a large adsorbed molecule, far too high. The methods' agreement is therefore also counted without it. A value “on a cluster” is a hybrid's on the slab, corrected to the named method on a cluster that is cut from it, and so isn't independent of that hybrid's. A relay comes back unchanged, so it can't change this energy. Any differences here only show which forms of the surface and the product each case's search found."], "members": [{"member": "H₂O", "note": "Its own record lists a doubt. In its adsorbed complex a proton is shared or has passed to a base.", "r²SCAN+rVV10": -1.86, "CCSD(T) on a cluster": -1.76, "HSE06-D3(BJ)": -1.67, "rev-vdW-DF2": -1.7, "RPBE": -1.93, "ωB97M-V on a cluster": -1.75}, {"member": "none", "note": "Its own record lists a doubt.", "r²SCAN+rVV10": -1.86, "CCSD(T) on a cluster": -1.76, "HSE06-D3(BJ)": -1.67, "rev-vdW-DF2": -1.7, "RPBE": -1.92, "ωB97M-V on a cluster": -1.75}], "agreement": {"margin": 0.03, "all methods but CCSD(T) on a cluster and RPBE and ωB97M-V on a cluster": {"on_each_member's_sign": {"agree": 2, "disagree": 0}, "on_each_pair's_order": {"agree": 0, "disagree": 0, "too_close_to_tell": 1}}, "all methods": {"on_each_member's_sign": {"agree": 2, "disagree": 0}, "on_each_pair's_order": {"agree": 0, "disagree": 0, "too_close_to_tell": 1}}, "HSE06-D3(BJ) against r²SCAN+rVV10": {"on_each_member's_sign": {"agree": 2, "disagree": 0}, "on_each_pair's_order": {"agree": 0, "disagree": 0, "too_close_to_tell": 1}, "mean_difference": 0.19, "mean_absolute_difference_as_percent_of_the_mean_size": 10.2, "mean_absolute_difference_in_changes_between_members_as_percent_of_their_mean_size": null}, "rev-vdW-DF2 against r²SCAN+rVV10": {"on_each_member's_sign": {"agree": 2, "disagree": 0}, "on_each_pair's_order": {"agree": 0, "disagree": 0, "too_close_to_tell": 1}, "mean_difference": 0.16, "mean_absolute_difference_as_percent_of_the_mean_size": 8.6, "mean_absolute_difference_in_changes_between_members_as_percent_of_their_mean_size": null}, "CCSD(T) on a cluster against r²SCAN+rVV10": {"on_each_member's_sign": {"agree": 2, "disagree": 0}, "on_each_pair's_order": {"agree": 0, "disagree": 0, "too_close_to_tell": 1}, "mean_difference": 0.1, "mean_absolute_difference_as_percent_of_the_mean_size": 5.4, "mean_absolute_difference_in_changes_between_members_as_percent_of_their_mean_size": null}, "RPBE against r²SCAN+rVV10": {"on_each_member's_sign": {"agree": 2, "disagree": 0}, "on_each_pair's_order": {"agree": 0, "disagree": 0, "too_close_to_tell": 1}, "mean_difference": -0.065, "mean_absolute_difference_as_percent_of_the_mean_size": 3.5, "mean_absolute_difference_in_changes_between_members_as_percent_of_their_mean_size": null}, "ωB97M-V on a cluster against r²SCAN+rVV10": {"on_each_member's_sign": {"agree": 2, "disagree": 0}, "on_each_pair's_order": {"agree": 0, "disagree": 0, "too_close_to_tell": 1}, "mean_difference": 0.11, "mean_absolute_difference_as_percent_of_the_mean_size": 5.9, "mean_absolute_difference_in_changes_between_members_as_percent_of_their_mean_size": null}}}]}